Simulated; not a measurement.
{"material": "In₀.₀₆₂₅Al₀.₆₈₇₅Ga₀.₂₅N/GaN on GaN(0001)", "family": "junctions of wurtzite nitrides and oxides", "design": {"substrate": "GaN", "face": "0001", "first": "In0.0625Al0.6875Ga0.25N", "second": "GaN"}, "junction": "In₀.₀₆₂₅Al₀.₆₈₇₅Ga₀.₂₅N/GaN on GaN(0001)", "substrate": "GaN", "face": "0001", "method": "VASP. Each layer is strained to the substrate's lattice and relaxed in r²SCAN+rVV10. Its band edges are HSE06's, plus the shift that spin–orbit coupling gives the valence edge in r²SCAN. A superlattice of the two, relaxed in r²SCAN, lines them up. An alloy's conduction edge is the centre of its lowest unfolded valley.", "check_against_measurements": {"summary": "Against ten measured wurtzite junctions, all with GaN or ZnO as one side, changes in the barrier for holes were worse than predicting none. That comes from ScAlN on GaN, which missed a second-hand value (Jin et al., 2020, as quoted by Lonergan et al., 2026) by 0.79 eV. Our DFT code gives the same barrier within 0.01, and the cause is unchecked. Scandium was left out of these rules after that was seen. The other nine missed by 0.07 on average, where their measured barriers average only 0.11 and none is over 0.25, so they miss the bar too. Of four barriers for electrons, two came out at about half the measured value, and one at over twice it. Larger barriers are unchecked, and the gaps weren't scored.", "properties": {"barrier for electrons": {"bar": "missed, with only four measured junctions against the six needed, which were 0.18 eV off on barriers that average 0.33", "least_change_taken_as_resolved": "0.35 eV"}, "barrier for holes": {"bar": "missed, with an error in a change of 0.25 eV, or 0.09 without one junction with scandium, where predicting no change has 0.17 and the bar is half of that", "least_change_taken_as_resolved": "0.35 eV"}}, "failed": {"barrier for holes, counting one junction with scandium, which was then left out of the family": "an error in a change of 0.25 eV, against a bar of 0.09 and 0.17 for predicting no change"}}, "limits": "The atoms are at rest and the interfaces abrupt. Each layer is taken as coherent and uniform, whether or not it could be grown so. This method's gaps are mostly too small, by up to about 0.3 eV in cubic III–V compounds, 0.5 in cubic II–VI ones and 0.9 in ZnO, so it can close a narrow gap that is really open. On this polar face the layers' polarisation gives them fields. The barriers are the steps at the interfaces, without those. An alloy's small cell can split its top valence bands without any strain, which lifts its valence edge. The small cell also mixes the valleys, so the conduction edge can lie 0.3 eV above the cell's lowest level, and is then uncertain by about 0.1. The line-up is the mean over two cuts of the alloy's cell, of which the first is shown.", "definition": "A barrier is the step in energy that a carrier meets in passing from the first layer into the second, as the mean of the superlattice's two interfaces. For electrons it is the second layer's conduction edge less the first's, and for holes the first layer's valence edge less the second's.", "barriers_eV": {"HSE06": {"electrons": -0.597, "holes": -0.394}, "HSE06 with spin–orbit coupling": {"electrons": -0.597, "holes": -0.394}}, "alignment_as_calculated": "of type I, with both carriers in the second layer", "fields_along_0001_in_the_superlattices_layers_MV_per_cm": [3.0, -2.6], "first_layer": {"material": "In0.0625Al0.6875Ga0.25N", "cell": "one special quasirandom structure of 32 atoms", "unstrained_a_by_Vegards_law_A": 3.149, "mean_strain_in_plane_percent": 1.05, "strain_along_growth_axis_percent": -0.35, "mean_tensile_stress_in_plane_GPa": 4.9, "mean_bond_lengths_A": {"Al–N": 1.907, "Ga–N": 1.96, "In–N": 2.097}, "band_gap_eV": {"HSE06": 4.215, "HSE06 with spin–orbit coupling": 4.213}, "HSE06_valleys_above_conduction_edge_eV": {"Γ": [0.0], "U": [1.53, 1.57, 1.55], "K": [2.02], "M": [2.24, 2.32, 2.2]}, "r2SCAN_splitting_of_top_two_valence_bands_by_strain_and_the_cells_low_symmetry_eV": 0.049, "structure_before_relaxing": {"cell_A": [[6.364, 0.0, 0.0], [-3.182, 5.511, 0.0], [0.0, 0.0, 10.075]], "symbols": ["In", "N", "Al", "N", "Al", "N", "Ga", "N", "Al", "N", "Ga", "N", "Al", "N", "Al", "N", "Ga", "N", "Al", "N", "Al", "N", "Al", "N", "Al", "N", "Ga", "N", "Al", "N", "Al", "N"], "positions_A": [[0.0, 1.837, 1.259], [0.0, 1.837, 3.148], [1.591, 0.919, 3.778], [1.591, 0.919, 0.63], [0.0, 1.837, 6.297], [0.0, 1.837, 8.186], [1.591, 0.919, 8.815], [1.591, 0.919, 5.667], [-1.591, 4.593, 1.259], [-1.591, 4.593, 3.148], [0.0, 3.674, 3.778], [0.0, 3.674, 0.63], [-1.591, 4.593, 6.297], [-1.591, 4.593, 8.186], [0.0, 3.674, 8.815], [0.0, 3.674, 5.667], [3.182, 1.837, 1.259], [3.182, 1.837, 3.148], [4.773, 0.919, 3.778], [4.773, 0.919, 0.63], [3.182, 1.837, 6.297], [3.182, 1.837, 8.186], [4.773, 0.919, 8.815], [4.773, 0.919, 5.667], [1.591, 4.593, 1.259], [1.591, 4.593, 3.148], [3.182, 3.674, 3.778], [3.182, 3.674, 0.63], [1.591, 4.593, 6.297], [1.591, 4.593, 8.186], [3.182, 3.674, 8.815], [3.182, 3.674, 5.667]]}, "structure_after_relaxing": {"cell_A": [[6.364, 0.0, 0.0], [-3.182, 5.511, 0.0], [0.0, 0.0, 10.102]], "symbols": ["In", "N", "Al", "N", "Al", "N", "Ga", "N", "Al", "N", "Ga", "N", "Al", "N", "Al", "N", "Ga", "N", "Al", "N", "Al", "N", "Al", "N", "Al", "N", "Ga", "N", "Al", "N", "Al", "N"], "positions_A": [[-0.01, 1.842, 1.259], [-0.0, 1.796, 3.389], [1.605, 0.905, 3.834], [1.683, 0.829, 0.6], [-0.002, 1.831, 6.29], [-0.036, 1.859, 8.207], [1.606, 0.911, 8.771], [1.602, 0.906, 5.738], [-1.58, 4.593, 1.221], [-1.586, 4.635, 3.14], [0.004, 3.701, 3.823], [-0.001, 3.816, 0.568], [-1.596, 4.588, 6.312], [-1.602, 4.546, 8.194], [-0.0, 3.694, 8.776], [0.003, 3.686, 5.779], [3.189, 1.827, 1.239], [3.186, 1.793, 3.223], [4.761, 0.904, 3.837], [4.679, 0.828, 0.538], [3.184, 1.84, 6.298], [3.217, 1.871, 8.188], [4.757, 0.909, 8.764], [4.762, 0.903, 5.735], [1.578, 4.602, 1.206], [1.588, 4.64, 3.129], [3.18, 3.684, 3.773], [3.182, 3.713, 0.63], [1.597, 4.59, 6.32], [1.601, 4.586, 8.21], [3.181, 3.676, 8.807], [3.18, 3.678, 5.739]]}}, "second_layer": {"material": "GaN", "cell": "four atoms", "unstrained_a_by_Vegards_law_A": 3.182, "mean_strain_in_plane_percent": 0.0, "strain_along_growth_axis_percent": -0.0, "mean_tensile_stress_in_plane_GPa": 0.0, "mean_bond_lengths_A": {"Ga–N": 1.947}, "band_gap_eV": {"HSE06": 3.224, "HSE06 with spin–orbit coupling": 3.223}, "HSE06_valleys_above_conduction_edge_eV": {"Γ": [-0.0], "U": [2.18, 2.18, 2.18], "K": [3.11], "M": [3.15, 3.15, 3.15]}, "r2SCAN_splitting_of_top_two_valence_bands_eV": 0.004, "structure_before_relaxing": {"cell_A": [[3.182, 0.0, 0.0], [-1.591, 2.756, 0.0], [0.0, 0.0, 5.181]], "symbols": ["Ga", "N", "Ga", "N"], "positions_A": [[0.0, 1.837, 1.295], [0.0, 1.837, 3.238], [1.591, 0.919, 3.886], [1.591, 0.919, 0.648]]}, "structure_after_relaxing": {"cell_A": [[3.182, 0.0, 0.0], [-1.591, 2.756, 0.0], [0.0, 0.0, 5.181]], "symbols": ["Ga", "N", "Ga", "N"], "positions_A": [[0.0, 1.837, 1.291], [0.0, 1.837, 3.243], [1.591, 0.919, 3.881], [1.591, 0.919, 0.652]]}}, "superlattice_before_relaxing": {"cell_A": [[6.364, 0.0, 0.0], [-3.182, 5.511, 0.0], [0.0, 0.0, 30.696]], "symbols": ["In", "N", "Al", "N", "Al", "N", "Ga", "N", "Al", "N", "Ga", "N", "Al", "N", "Al", "N", "Ga", "N", "Al", "N", "Al", "N", "Al", "N", "Al", "N", "Ga", "N", "Al", "N", "Al", "N", "In", "N", "Al", "N", "Al", "N", "Ga", "N", "Ga", "N", "Al", "N", "Al", "N", "Ga", "N", "Ga", "N", "Ga", "N", "Ga", "N", "Ga", "N", "Ga", "N", "Ga", "N", "Ga", "N", "Ga", "N", "Ga", "N", "Ga", "N", "Ga", "N", "Ga", "N", "Ga", "N", "Ga", "N", "Ga", "N", "Ga", "N", "Ga", "N", "Ga", "N", "Ga", "N", "Ga", "N", "Ga", "N", "Ga", "N", "Ga", "N", "Ga", "N"], "positions_A": [[-0.01, 1.842, 1.259], [-0.0, 1.796, 3.389], [1.605, 0.905, 3.834], [1.683, 0.829, 0.6], [-0.002, 1.831, 6.29], [-0.036, 1.859, 8.207], [1.606, 0.911, 8.771], [1.602, 0.906, 5.738], [-1.58, 4.593, 1.221], [-1.586, 4.635, 3.14], [0.004, 3.701, 3.823], [-0.001, 3.816, 0.568], [-1.596, 4.588, 6.312], [-1.602, 4.546, 8.194], [-0.0, 3.694, 8.776], [0.003, 3.686, 5.779], [3.189, 1.827, 1.239], [3.186, 1.793, 3.223], [4.761, 0.904, 3.837], [4.679, 0.828, 0.538], [3.184, 1.84, 6.298], [3.217, 1.871, 8.188], [4.757, 0.909, 8.764], [4.762, 0.903, 5.735], [1.578, 4.602, 1.206], [1.588, 4.64, 3.129], [3.18, 3.684, 3.773], [3.182, 3.713, 0.63], [1.597, 4.59, 6.32], [1.601, 4.586, 8.21], [3.181, 3.676, 8.807], [3.18, 3.678, 5.739], [-0.01, 1.842, 11.362], [-0.0, 1.796, 13.491], [1.605, 0.905, 13.936], [1.683, 0.829, 10.703], [-1.58, 4.593, 11.324], [-1.586, 4.635, 13.243], [0.004, 3.701, 13.925], [-0.001, 3.816, 10.67], [3.189, 1.827, 11.342], [3.186, 1.793, 13.326], [4.761, 0.904, 13.939], [4.679, 0.828, 10.641], [1.578, 4.602, 11.309], [1.588, 4.64, 13.231], [3.18, 3.684, 13.875], [3.182, 3.713, 10.732], [0.0, 1.837, 16.444], [-0.0, 1.837, 18.396], [1.591, 0.919, 19.035], [1.591, 0.919, 15.806], [0.0, 1.837, 21.625], [-0.0, 1.837, 23.577], [1.591, 0.919, 24.216], [1.591, 0.919, 20.987], [0.0, 1.837, 26.806], [-0.0, 1.837, 28.758], [1.591, 0.919, 29.397], [1.591, 0.919, 26.168], [-1.591, 4.593, 16.444], [-1.591, 4.593, 18.396], [-0.0, 3.674, 19.035], [0.0, 3.674, 15.806], [-1.591, 4.593, 21.625], [-1.591, 4.593, 23.577], [-0.0, 3.674, 24.216], [0.0, 3.674, 20.987], [-1.591, 4.593, 26.806], [-1.591, 4.593, 28.758], [-0.0, 3.674, 29.397], [0.0, 3.674, 26.168], [3.182, 1.837, 16.444], [3.182, 1.837, 18.396], [4.773, 0.919, 19.035], [4.773, 0.919, 15.806], [3.182, 1.837, 21.625], [3.182, 1.837, 23.577], [4.773, 0.919, 24.216], [4.773, 0.919, 20.987], [3.182, 1.837, 26.806], [3.182, 1.837, 28.758], [4.773, 0.919, 29.397], [4.773, 0.919, 26.168], [1.591, 4.593, 16.444], [1.591, 4.593, 18.396], [3.182, 3.674, 19.035], [3.182, 3.674, 15.806], [1.591, 4.593, 21.625], [1.591, 4.593, 23.577], [3.182, 3.674, 24.216], [3.182, 3.674, 20.987], [1.591, 4.593, 26.806], [1.591, 4.593, 28.758], [3.182, 3.674, 29.397], [3.182, 3.674, 26.168]]}, "superlattice_after_relaxing": {"cell_A": [[6.364, 0.0, 0.0], [-3.182, 5.511, 0.0], [0.0, 0.0, 30.696]], "symbols": ["In", "N", "Al", "N", "Al", "N", "Ga", "N", "Al", "N", "Ga", "N", "Al", "N", "Al", "N", "Ga", "N", "Al", "N", "Al", "N", "Al", "N", "Al", "N", "Ga", "N", "Al", "N", "Al", "N", "In", "N", "Al", "N", "Al", "N", "Ga", "N", "Ga", "N", "Al", "N", "Al", "N", "Ga", "N", "Ga", "N", "Ga", "N", "Ga", "N", "Ga", "N", "Ga", "N", "Ga", "N", "Ga", "N", "Ga", "N", "Ga", "N", "Ga", "N", "Ga", "N", "Ga", "N", "Ga", "N", "Ga", "N", "Ga", "N", "Ga", "N", "Ga", "N", "Ga", "N", "Ga", "N", "Ga", "N", "Ga", "N", "Ga", "N", "Ga", "N", "Ga", "N"], "positions_A": [[-0.001, 1.842, 1.284], [-0.001, 1.799, 3.403], [1.602, 0.908, 3.857], [1.685, 0.833, 0.592], [-0.004, 1.833, 6.302], [-0.037, 1.858, 8.207], [1.606, 0.908, 8.772], [1.601, 0.907, 5.748], [-1.579, 4.607, 1.248], [-1.589, 4.643, 3.156], [0.001, 3.704, 3.84], [-0.001, 3.823, 0.62], [-1.597, 4.588, 6.323], [-1.602, 4.544, 8.194], [-0.001, 3.694, 8.78], [0.001, 3.687, 5.785], [3.181, 1.829, 1.266], [3.181, 1.794, 3.238], [4.76, 0.907, 3.854], [4.678, 0.834, 0.591], [3.184, 1.841, 6.309], [3.216, 1.87, 8.188], [4.756, 0.907, 8.767], [4.761, 0.904, 5.742], [1.578, 4.608, 1.246], [1.588, 4.643, 3.152], [3.181, 3.685, 3.79], [3.182, 3.72, 0.682], [1.596, 4.591, 6.33], [1.601, 4.585, 8.209], [3.181, 3.675, 8.809], [3.18, 3.678, 5.744], [-0.009, 1.838, 11.35], [0.001, 1.792, 13.466], [1.606, 0.9, 13.912], [1.684, 0.826, 10.693], [-1.578, 4.591, 11.316], [-1.586, 4.628, 13.226], [0.004, 3.694, 13.907], [-0.0, 3.813, 10.662], [3.19, 1.825, 11.334], [3.187, 1.791, 13.306], [4.763, 0.9, 13.918], [4.68, 0.825, 10.632], [1.579, 4.6, 11.303], [1.591, 4.633, 13.218], [3.183, 3.677, 13.865], [3.183, 3.712, 10.722], [0.002, 1.822, 16.429], [0.001, 1.83, 18.391], [1.59, 0.916, 19.035], [1.603, 0.902, 15.801], [0.0, 1.836, 21.621], [-0.001, 1.838, 23.574], [1.589, 0.921, 24.206], [1.591, 0.919, 20.989], [-0.001, 1.844, 26.799], [-0.001, 1.848, 28.765], [1.606, 0.915, 29.356], [1.588, 0.924, 26.162], [-1.592, 4.589, 16.463], [-1.593, 4.589, 18.413], [0.0, 3.666, 19.031], [0.003, 3.678, 15.849], [-1.589, 4.593, 21.619], [-1.59, 4.597, 23.572], [-0.001, 3.675, 24.203], [0.0, 3.671, 20.987], [-1.596, 4.593, 26.781], [-1.6, 4.591, 28.729], [-0.001, 3.702, 29.368], [-0.001, 3.677, 26.157], [3.183, 1.828, 16.448], [3.183, 1.833, 18.403], [4.775, 0.917, 19.035], [4.764, 0.901, 15.805], [3.182, 1.834, 21.621], [3.181, 1.836, 23.574], [4.773, 0.921, 24.206], [4.773, 0.919, 20.989], [3.182, 1.85, 26.783], [3.181, 1.858, 28.734], [4.756, 0.916, 29.355], [4.774, 0.924, 26.162], [1.596, 4.589, 16.467], [1.594, 4.589, 18.415], [3.183, 3.668, 19.043], [3.183, 3.671, 15.822], [1.589, 4.593, 21.618], [1.588, 4.597, 23.571], [3.181, 3.677, 24.193], [3.182, 3.672, 20.996], [1.595, 4.593, 26.782], [1.599, 4.591, 28.73], [3.181, 3.684, 29.397], [3.181, 3.679, 26.142]]}, "run_times": ["r²SCAN+rVV10 relaxation of a strained layer in VASP, 2 runs (4 to 32 atoms): 84 to 1,805 s each on 16 vCPUs (AMD EPYC, Intel Xeon).", "r²SCAN and HSE06 levels of a strained layer in VASP, 2 runs (4 to 32 atoms): 319 to 1,306 s each on 16 vCPUs (AMD EPYC, Intel Xeon).", "r²SCAN levels of a strained layer, without and with spin–orbit coupling, in VASP, 2 runs (4 to 32 atoms): 88 to 585 s each on 16 vCPUs (AMD EPYC, Intel Xeon).", "r²SCAN relaxation of the superlattice in VASP, 2 runs (96 atoms): 2,192 to 2,846 s each on 60 vCPUs (AMD EPYC)."]}